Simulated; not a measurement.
{"formula": "CoTiTeO6", "space_group": "P-31c", "property": "band gap and magnetic moments under pressure", "method": {"name": "r²SCAN+U (U = 2.3 eV on Co and 1.4 eV on Ti), from cells of slightly less and more volume with the shape and atoms relaxed, at 0 K", "program": "dft", "known_error": "In our tests of r²SCAN on nine mostly stiff crystals without moments, the gap's dE/d ln V was on average 1.0 eV from the measured one and its dE/dP 7 meV per GPa, though a soft crystal's error per GPa can be many times that, and those tests say nothing of a magnet's slopes."}, "notes": ["The slopes leave out spin–orbit coupling, which can change them.", "The remaining notes are on the crystal's structure and ground state.", "In our tests on oxides, the gap in r²SCAN with a U missed measured ones by 0.5 eV on average, and was about as often too wide as too narrow.", "r²SCAN+U can choose the wrong magnetic order, or give one to a crystal that really has none."], "values": {"gap_slope_with_pressure_meV_per_GPa": -22.4, "gap_slope_with_log_volume_eV": 3.02, "least_direct_gap_slope_with_log_volume_eV": 3.65, "log_moment_slope_with_log_volume": 0.02, "hydrostatic_bulk_modulus_GPa": 135}, "structure": {"cell": {"a": 5.093, "c": 8.925}, "sites": [["Co", "2b", 0, 0, 0], ["Ti", "2c", "1/3", "2/3", 0.25], ["Te", "2d", "2/3", "1/3", 0.25], ["O", "12i", 0.006, 0.358, 0.6333]], "relaxed_in": "r²SCAN+U (U = 2.3 eV on Co and 1.4 eV on Ti)", "starting_structure": "a calculated one from the Alexandria database"}, "ground_state": {"method": "r²SCAN+U", "program": "dft", "energy_above_hull_meV_per_atom": 51, "band_gap_eV": 2.65, "band_gap_with_spin_orbit_eV": 2.65, "magnetic_order": "antiferromagnetic"}, "notes_on_the_results": {"notes": ["With 2% less and more volume (steps of 0.02 in ln V), and the shape and atoms relaxed, in the same magnetic order, the pressure changes by +2.85 and −2.56 GPa, which is a bulk modulus of 135 GPa. Each 1% of volume changes a by 0.20% and c by 0.61%.", "The r²SCAN+U gap changes by −61 meV when squeezed and by +60 meV when stretched, so dE/d ln V is 3.02 eV and dE/dP is −22.4 meV per GPa.", "The least direct gap changes by −72 meV when squeezed and by +74 meV when stretched, so its dE/d ln V is 3.65 eV and its dE/dP is −27.0 meV per GPa.", "The integral of the spin density's size, which is 0.33 μB per atom, changes by −0.04% when squeezed and by +0.04% when stretched, so d ln m/d ln V is 0.02."]}, "run_times": {"this_property": ["r²SCAN+U relaxation in a fixed cell, 5 runs (18 atoms, 320 k-points, spin-polarised): from 21 s (2 steps) to 39 s (3 steps) on 16 vCPUs (AMD EPYC), summing to 2.5 min.", "r²SCAN+U single point with band energies, 3 runs (18 atoms, 320 k-points, bands at 30 k-points, spin-polarised): 18 to 23 s each on 16 vCPUs (AMD EPYC), summing to 61 s.", "Together these used 56 vCPU-minutes."]}}